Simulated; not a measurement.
{"step": "COH* → OH* + C*", "face": "C49-TiSi₂(021)", "about": "Part of a network of reactions for the thermal atomic layer deposition of TiSi2 on itself. The slab was cut from the crystal at rev-vdW-DF2's lattice (a = 3.537, b = 13.585, c = 3.572 Å), and is 8.6 Å thick, with its lowest 56% of atoms held and Si outermost. In rev-vdW-DF2 it had the lowest surface energy, by only 0.1%, of 34 endings of 9 low-index faces that aren't polar, each in its smallest cell, at chemical potentials midway between those of the film's equilibria with its two neighbouring solids. In rev-vdW-DF2's tests of this slab with Cl, CO and an adatom, a finer k-mesh than the energies' moved an energy of adsorption by up to 0.010 eV (0.7%), a wider cell (where the site was the same) by 0.01 eV (0.8%), and more held layers by 0.04 eV (3.3%), where the percentages are of those energies' mean size. By rev-vdW-DF2's static energies this ending would take up more Si even at the film's Si-poor limit, so a lone fragment here binds to a face that would probably be partly covered. The solid TiSi2 of a cycle's reactions is the usual form, against which this one's static energy is -0.015 eV an atom in rev-vdW-DF2. The film is taken to be this form of the crystal, though it may grow in another, or be amorphous.", "method": "Plane-wave PAW DFT in our DFT code. rev-vdW-DF2 made the structures and vibrations, from starts that learned potentials proposed, and r²SCAN+rVV10, optB88-vdW and RPBE are single points on those structures. optB88-vdW is close kin to rev-vdW-DF2, so their agreement shows little, and RPBE has no dispersion, so it binds large fragments too weakly. A star marks what is adsorbed. Each fragment is alone in its cell on a clean face, where a film that grows is crowded and rough. Energies are electronic, with no zero-point energy unless they say so. The slab is Ti30Si60, with its lowest 50 atoms held, in a cell of 1.36 nm² by 25 Å, with a dipole correction. Its k-mesh is 2×2 shifted for structures and 3×3 for energies, which are extrapolated from a Gaussian smearing of 0.2 eV. Each energy had a search for lower electronic states. rev-vdW-DF2's also tested for a magnet, and the other methods have spin only where it found one. Wavenumbers are with the slab held still, so by the reduced mass the stretch of a bond to one of its atoms is too low, by up to about half where that atom is much the lighter. Reactants and products are each at their lowest found, and apart, from runs that aren't among those timed here. Atoms count as bonded within 1.22 times the sum of their covalent radii plus 0.1 Å, and hollows of different stacking aren't told apart.", "search": "The learned potential PET-MAD began 18 scans and 40 guesses with the bonds half made, and refined the lowest, which it also tried at 24 other places. Another learned potential climbed from 32 copies of the lowest tops. DFT tried 3 of the lowest paths, and a lower one may exist. Moves between sites and conformers are taken to be faster than the step. One calculator jumped between all these structures, which is the likely cause of any warning on its trajectory's energy.", "known_errors": ["Against 15 barriers of small molecules on Ru, Rh, Ir and NiAl, derived from measurements (three are those of functionals that match molecular beams, one of them RPBE), the mean absolute error was 0.41 eV (46% of the mean size) in rev-vdW-DF2, 0.50 (55%) in r²SCAN+rVV10, 0.35 (39%) in optB88-vdW and 0.16 (18%) in RPBE. On average rev-vdW-DF2 put the 7 from the gas 0.56 eV (77%) too low, the 5 splittings on the surface 0.29 eV (31%) too low and the 3 recombinations 0.28 eV (22%) too high. In rev-vdW-DF2, 29 differences between them of over 0.2 eV (0.87 on average) were 58% off, and 86% had the right sign. So rev-vdW-DF2 missed our pass mark (0.2 eV and 25%, with differences under 50% off and 85% right in sign). RPBE met it. Trends between faces are barely tested. No measured case had a halogen, a precursor or a large ligand, or was on Mo or a silicide.", "A random 162 steps were searched again on PET-MAD alone, about three times as hard and from another seed. In rev-vdW-DF2 its top was over 0.1 eV lower (about 14% of a typical barrier) in 24, and that much higher in 11. Only 10 of the lower ones were converged saddles that lead to the products, and those were at most 0.5 eV lower.", "As a test of the program alone, VASP made r²SCAN+rVV10 single points on the same structures for 1099 steps of smaller fragments without spin. Its barriers differed from our DFT code's by a mean 0.004 eV (0.6% of their mean size), and by at most 0.03."], "outcome": "The top is a saddle that was converged on DFT's forces, with a negative curvature along its mode. DFT relaxations from its two sides gave the structures before and after it. Those could stop at 0.05 eV/Å, so either may be a shelf and no true minimum.", "top_above_the_reactants_eV": {"rev-vdW-DF2": 0.22, "r²SCAN+rVV10": 0.28, "optB88-vdW": 0.2, "RPBE": 0.33, "range": "0.13 eV, 50% of their mean size (0.08 eV without RPBE)"}, "reaction_energy_eV": {"rev-vdW-DF2": -1.97, "r²SCAN+rVV10": -2.14, "optB88-vdW": -2.04, "RPBE": -1.73, "range": "0.41 eV, 21% of their mean size (0.17 eV without RPBE)", "signs": "agree"}, "rates": {"about": "By transition-state theory, at kT/h over the highest in free energy of the top and the two sides, with no tunnelling, diffusion or count of equivalent paths. Where two fragments meet, a constant is per site, and is to be multiplied by both coverages. The adsorbate's atoms vibrate harmonically on a rigid slab, with imaginary modes and those under 50 cm⁻¹ raised to that, which understates the entropy of what is loosely bound.", "°C": [200, 300, 400], "forward": {"rev-vdW-DF2_zero_point_change_to_the_top_eV": -0.02, "rev-vdW-DF2_prefactor_over_the_top_at_300_°C_per_s": "1.5e+12", "log10_rate_constant_per_s": {"rev-vdW-DF2": [10.1, 10.5, 10.7], "r²SCAN+rVV10": [9.5, 9.9, 10.3], "optB88-vdW": [10.3, 10.7, 10.9], "RPBE": [8.9, 9.5, 9.9], "range": [1.4, 1.2, 1.0], "range_without_RPBE": [0.8, 0.8, 0.6]}}, "backward": {"rev-vdW-DF2_zero_point_change_to_the_top_eV": -0.02, "rev-vdW-DF2_prefactor_over_the_top_at_300_°C_per_s": "7.2e+12", "log10_rate_constant_per_s": {"rev-vdW-DF2": [-10.3, -6.2, -3.4], "r²SCAN+rVV10": [-12.7, -8.2, -5.1], "optB88-vdW": [-10.8, -6.7, -3.7], "RPBE": [-8.9, -5.1, -2.4], "range": [3.8, 3.1, 2.7], "range_without_RPBE": [2.4, 2.0, 1.7]}}}, "in_rev-vdW-DF2": {"apart": {"COH*": "C to 2 Si and 2 Ti", "C*": "C to 2 Si and 2 Ti", "OH*": "O to 1 Si and 1 Ti"}, "along_the_path": {"before": {"eV_against_the_top_on_the_structures_mesh": -0.24, "parting_C1–O2_Å": 1.41, "bonded": "C to 2 Si and 2 Ti"}, "top": {"eV_against_the_top_on_the_structures_mesh": 0.0, "parting_C1–O2_Å": 1.71, "bonded": "C to 2 Si and 2 Ti; O to 1 Si"}, "after": {"eV_against_the_top_on_the_structures_mesh": -1.65, "parting_C1–O2_Å": 2.91, "bonded": "C to 2 Si and 2 Ti; O to 1 Si"}}, "at_the_top": {"bonds_to_the_slab_Å": {"C1–Si(s)": [1.81, 1.91], "C1–Ti(s)": [2.22, 2.23], "O2–Si(s)": [1.93]}, "own_bonds_Å": {"C1–O2": 1.71, "O2–H3": 0.98}, "bader_charge_e": -2.17, "bader_charges_e": {"C1": -1.67, "O2": -1.05, "H3": 0.56}, "work_function_eV": {"clean": 4.95, "with_it": 4.73}, "d_band_centre_of_the_bonded_atoms_when_clean_eV": 1.01, "largest_move_of_a_slab_atom_Å": 0.17, "wavenumbers_cm-1": "262i 139 291 371 414 725 792 916 3523", "structure_Å": "C1 0.00 0.00 0.10; O2 -0.50 -0.53 1.64; H3 0.26 -1.04 2.00; Ti(s) -1.49 0.95 -1.25; Ti(s) 1.14 -1.33 -1.26; Si(s) 1.16 1.37 -0.19; Si(s) -1.27 -1.43 0.11"}}, "run_times": ["a search for a fragment's poses with the learned potential PET-MAD (93 atoms): 241 s on 16 vCPUs (Intel Xeon).", "a search for a step's saddles with the learned potential PET-MAD (93 atoms): 1,167 s on 16 vCPUs (AMD EPYC).", "rev-vdW-DF2 search for a saddle and its ends in our DFT code, with the learned potential PET-MAD choosing the steps (93 atoms): 1,639 s on 16 vCPUs (AMD EPYC).", "rev-vdW-DF2 relaxation of a slab in our DFT code (90 atoms): 52 s on 16 vCPUs (Intel Xeon).", "rev-vdW-DF2 single point on a slab in our DFT code, with a search for lower electronic states, 3 runs (90 to 93 atoms): 31 to 283 s each on 16 vCPUs (AMD EPYC, Intel Xeon).", "r²SCAN+rVV10 single point on a slab in our DFT code, with a search for lower electronic states, 2 runs (90 to 93 atoms): 116 to 119 s each on 16 vCPUs (AMD EPYC).", "optB88-vdW single point on a slab in our DFT code, with a search for lower electronic states, 2 runs (90 to 93 atoms): 33 to 59 s each on 16 vCPUs (AMD EPYC).", "RPBE single point on a slab in our DFT code, with a search for lower electronic states, 2 runs (90 to 93 atoms): 44 to 55 s each on 16 vCPUs (AMD EPYC, Intel Xeon).", "searches for saddles and their ends with a learned potential, and not DFT (93 atoms): 33 s on one shared H100.", "rev-vdW-DF2 force constants of an adsorbate by finite differences in our DFT code (93 atoms): 678 s on 16 vCPUs (Intel Xeon)."]}